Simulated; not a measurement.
{"material": "amorphous Nb₀.₈Hf₀.₂O₂.₀₆N₀.₂₃ on GaN", "family": "amorphous insulators on GaN and silicon carbide", "design": {"channel": "GaN", "host": "Nb", "guest": "Hf", "share": 0.2, "nitrogen": 0.1}, "what": "one periodic stack of amorphous Nb₀.₈Hf₀.₂O₂.₀₆N₀.₂₃ and GaN(0001), with two interfaces", "formula": "Ga120Hf6Nb24H18N128O69", "method": "Quenched from the melt with the learned potential PET-MAD, and partly relaxed in r²SCAN with the channel's inner planes held. The barriers use this stack's line-up, HSE06 edges for the channel, and dielectric-dependent PBE0 edges for the vibrating glass. The channel is two mirrored halves, whose backs are capped with hydrogen and face each other across a gap.", "check_against_measurements": {"summary": "Barriers for holes were compared with 18 photoemission values from three groups, mostly of simple oxides on GaN. A change of insulator within one group's values was 0.63 eV off, against 1.03 eV for predicting no change, but among the metal oxides alone it was hardly better than predicting no change. Barriers for electrons failed the same check (1.6 eV off, no better than no change), and oxynitrides, the interface's own dipole and the other properties are unchecked.", "properties": {"barrier for holes": {"bar": "missed, with an error in a change of 0.63 eV, where 0.5 was allowed and predicting no change gives 1.03", "least_change_taken_as_resolved": "0.65 eV"}}, "failed": {"barrier for electrons": "an error in a change of 1.63 eV, against a bar of 0.50 and 1.60 for predicting no change"}}, "known_limit": "Against 12 measured cases on GaN and SiC, ten of this method's conduction edges were within about 0.8 eV, as often high as low. MgO's was about 3 eV too low, and that of an oxide of Al and Ti 1.5 eV too high. So a change in the barrier for electrons between insulators was no better than predicting none.", "caveats": ["By our own rule, a cell is partly crystallised if its cations' strongest Bragg peak is over half a perfect crystal's. Glassy ones have 0.15 to 0.4 of it, and some lie between.", "The hybrid's gaps of these glasses can miss those of real films by about 2 eV either way. Silica's is 9.9 eV against a measured 8.9 (Afanas'ev and Stesmans, 2000), and MgO's barriers on GaN are 2.3 eV for holes and 0.1 for electrons, against a measured 1.2 and 2.8 (Supardan and colleagues, 2019)."], "quench_ps": 13.8, "partly_crystallised": false, "strongest_bragg_peak_of_the_cations": 0.372, "barriers_ev": {"electrons": -0.001, "holes": 1.13}, "r2scan_gap_at_one_k_point_ev": 2.08, "largest_force_left_ev_angstrom": 1.223, "structure_from_learned_potential": {"lattice_angstrom": [[9.567, 5.524, 0.0], [-9.567, 5.524, 0.0], [0.0, 0.0, 47.943]], "sites_fractional": [["Ga", 0.0004, 0.5052, 0.5829], ["Ga", 0.1749, 0.8402, 0.5882], ["Ga", 0.0009, 0.9993, 0.586], ["Ga", 0.1658, 0.3408, 0.587], ["Ga", 0.3393, 0.6745, 0.5864], ["Ga", 0.3365, 0.1713, 0.5864], ["Ga", 0.495, 0.4986, 0.5866], ["Ga", 0.6699, 0.8363, 0.5876], ["Ga", 0.5071, 0.0046, 0.5857], ["Ga", 0.6677, 0.3407, 0.5832], ["Ga", 0.8359, 0.668, 0.5845], ["Ga", 0.8348, 0.1697, 0.584], ["N", 0.1716, 0.6726, 0.5729], ["N", 0.3392, 0.006, 0.5728], ["N", 0.1668, 0.1721, 0.5741], ["N", 0.3314, 0.5044, 0.5726], ["N", 0.5053, 0.8369, 0.5721], ["N", 0.4983, 0.3368, 0.5712], ["N", 0.6645, 0.6667, 0.5733], ["N", 0.8355, 0.0022, 0.5721], ["N", 0.6691, 0.1724, 0.5719], ["N", 0.8354, 0.5044, 0.57], ["N", 0.0068, 0.835, 0.5724], ["N", 0.0009, 0.3362, 0.5715], ["Ga", 0.1683, 0.6686, 0.5317], ["Ga", 0.3339, 0.0007, 0.5319], ["Ga", 0.1667, 0.1676, 0.5322], ["Ga", 0.333, 0.5006, 0.5317], ["Ga", 0.501, 0.8335, 0.5315], ["Ga", 0.4991, 0.3338, 0.531], ["Ga", 0.6658, 0.6666, 0.532], ["Ga", 0.8333, 0.9995, 0.5314], ["Ga", 0.6666, 0.167, 0.531], ["Ga", 0.8335, 0.5008, 0.5301], ["Ga", 0.0017, 0.8335, 0.5316], ["Ga", 0.0006, 0.3334, 0.5309], ["N", 0.0, 0.5, 0.5177], ["N", 0.1667, 0.8333, 0.5177], ["N", 0.0, 0.0, 0.5177], ["N", 0.1667, 0.3333, 0.5177], ["N", 0.3333, 0.6667, 0.5177], ["N", 0.3333, 0.1667, 0.5177], ["N", 0.5, 0.5, 0.5177], ["N", 0.6667, 0.8333, 0.5177], ["N", 0.5, 0.0, 0.5177], ["N", 0.6667, 0.3333, 0.5177], ["N", 0.8333, 0.6667, 0.5177], ["N", 0.8333, 0.1667, 0.5177], ["Ga", 0.0, 0.5, 0.4769], ["Ga", 0.1667, 0.8333, 0.4769], ["Ga", 0.0, 0.0, 0.4769], ["Ga", 0.1667, 0.3333, 0.4769], ["Ga", 0.3333, 0.6667, 0.4769], ["Ga", 0.3333, 0.1667, 0.4769], ["Ga", 0.5, 0.5, 0.4769], ["Ga", 0.6667, 0.8333, 0.4769], ["Ga", 0.5, 0.0, 0.4769], ["Ga", 0.6667, 0.3333, 0.4769], ["Ga", 0.8333, 0.6667, 0.4769], ["Ga", 0.8333, 0.1667, 0.4769], ["N", 0.1667, 0.6667, 0.4635], ["N", 0.3333, 1.0, 0.4635], ["N", 0.1667, 0.1667, 0.4635], ["N", 0.3333, 0.5, 0.4635], ["N", 0.5, 0.8333, 0.4635], ["N", 0.5, 0.3333, 0.4635], ["N", 0.6667, 0.6667, 0.4635], ["N", 0.8333, 1.0, 0.4635], ["N", 0.6667, 0.1667, 0.4635], ["N", 0.8333, 0.5, 0.4635], ["N", 0.0, 0.8333, 0.4635], ["N", 1.0, 0.3333, 0.4635], ["Ga", 0.1667, 0.6667, 0.4227], ["Ga", 0.3333, 1.0, 0.4227], ["Ga", 0.1667, 0.1667, 0.4227], ["Ga", 0.3333, 0.5, 0.4227], ["Ga", 0.5, 0.8333, 0.4227], ["Ga", 0.5, 0.3333, 0.4227], ["Ga", 0.6667, 0.6667, 0.4227], ["Ga", 0.8333, 1.0, 0.4227], ["Ga", 0.6667, 0.1667, 0.4227], ["Ga", 0.8333, 0.5, 0.4227], ["Ga", 0.0, 0.8333, 0.4227], ["Ga", 1.0, 0.3333, 0.4227], ["N", 0.0, 0.5, 0.4094], ["N", 0.1667, 0.8333, 0.4094], ["N", 0.0, 0.0, 0.4094], ["N", 0.1667, 0.3333, 0.4094], ["N", 0.3333, 0.6667, 0.4094], ["N", 0.3333, 0.1667, 0.4094], ["N", 0.5, 0.5, 0.4094], ["N", 0.6667, 0.8333, 0.4094], ["N", 0.5, 0.0, 0.4094], ["N", 0.6667, 0.3333, 0.4094], ["N", 0.8333, 0.6667, 0.4094], ["N", 0.8333, 0.1667, 0.4094], ["Ga", 0.0, 0.5, 0.3685], ["Ga", 0.1667, 0.8333, 0.3685], ["Ga", 0.0, 0.0, 0.3685], ["Ga", 0.1667, 0.3333, 0.3685], ["Ga", 0.3333, 0.6667, 0.3685], ["Ga", 0.3333, 0.1667, 0.3685], ["Ga", 0.5, 0.5, 0.3685], ["Ga", 0.6667, 0.8333, 0.3685], ["Ga", 0.5, 0.0, 0.3685], ["Ga", 0.6667, 0.3333, 0.3685], ["Ga", 0.8333, 0.6667, 0.3685], ["Ga", 0.8333, 0.1667, 0.3685], ["N", 0.1667, 0.6667, 0.3552], ["N", 0.3333, 1.0, 0.3552], ["N", 0.1667, 0.1667, 0.3552], ["N", 0.3333, 0.5, 0.3552], ["N", 0.5, 0.8333, 0.3552], ["N", 0.5, 0.3333, 0.3552], ["N", 0.6667, 0.6667, 0.3552], ["N", 0.8333, 1.0, 0.3552], ["N", 0.6667, 0.1667, 0.3552], ["N", 0.8333, 0.5, 0.3552], ["N", 0.0, 0.8333, 0.3552], ["N", 1.0, 0.3333, 0.3552], ["H", 0.3333, 1.0, 0.3339], ["H", 0.1667, 0.1667, 0.3339], ["H", 0.3333, 0.5, 0.3339], ["H", 0.5, 0.8333, 0.3339], ["H", 0.6667, 0.6667, 0.3339], ["H", 0.6667, 0.1667, 0.3339], ["H", 0.8333, 0.5, 0.3339], ["H", 0.0, 0.8333, 0.3339], ["H", 1.0, 0.3333, 0.3339], ["Ga", 0.9993, 0.4984, 0.0011], ["Ga", 0.1649, 0.8332, 0.0016], ["Ga", 0.9991, 0.9956, 0.0003], ["Ga", 0.1654, 0.3294, 0.9987], ["Ga", 0.3327, 0.666, 0.0004], ["Ga", 0.3323, 0.1626, 0.9989], ["Ga", 0.4925, 0.4931, 0.9979], ["Ga", 0.6659, 0.8292, 0.0005], ["Ga", 0.4974, 0.9967, 0.0022], ["Ga", 0.6648, 0.3253, 0.9993], ["Ga", 0.8334, 0.6634, 0.9995], ["Ga", 0.8331, 0.1643, 0.9996], ["N", 0.1658, 0.6653, 0.0135], ["N", 0.3315, 0.9985, 0.0143], ["N", 0.1662, 0.1635, 0.013], ["N", 0.3295, 0.4973, 0.0128], ["N", 0.5009, 0.8299, 0.0143], ["N", 0.4998, 0.3303, 0.012], ["N", 0.6624, 0.6598, 0.0118], ["N", 0.8316, 0.9969, 0.0129], ["N", 0.6674, 0.1626, 0.0141], ["N", 0.8295, 0.4952, 0.013], ["N", 0.9961, 0.8298, 0.0143], ["N", 0.0005, 0.3316, 0.0131], ["Ga", 0.1669, 0.6666, 0.0543], ["Ga", 0.3331, 0.0004, 0.0545], ["Ga", 0.167, 0.1664, 0.0537], ["Ga", 0.3328, 0.4994, 0.0536], ["Ga", 0.5004, 0.8329, 0.0545], ["Ga", 0.5001, 0.333, 0.0533], ["Ga", 0.6658, 0.6652, 0.0534], ["Ga", 0.8332, 0.9999, 0.054], ["Ga", 0.6674, 0.1667, 0.0543], ["Ga", 0.8324, 0.4993, 0.0539], ["Ga", 0.9993, 0.833, 0.0545], ["Ga", 0.0006, 0.333, 0.0539], ["N", 0.0, 0.5, 0.0675], ["N", 0.1667, 0.8333, 0.0675], ["N", 0.0, 0.0, 0.0675], ["N", 0.1667, 0.3333, 0.0675], ["N", 0.3333, 0.6667, 0.0675], ["N", 0.3333, 0.1667, 0.0675], ["N", 0.5, 0.5, 0.0675], ["N", 0.6667, 0.8333, 0.0675], ["N", 0.5, 0.0, 0.0675], ["N", 0.6667, 0.3333, 0.0675], ["N", 0.8333, 0.6667, 0.0675], ["N", 0.8333, 0.1667, 0.0675], ["Ga", 0.0, 0.5, 0.1083], ["Ga", 0.1667, 0.8333, 0.1083], ["Ga", 0.0, 0.0, 0.1083], ["Ga", 0.1667, 0.3333, 0.1083], ["Ga", 0.3333, 0.6667, 0.1083], ["Ga", 0.3333, 0.1667, 0.1083], ["Ga", 0.5, 0.5, 0.1083], ["Ga", 0.6667, 0.8333, 0.1083], ["Ga", 0.5, 0.0, 0.1083], ["Ga", 0.6667, 0.3333, 0.1083], ["Ga", 0.8333, 0.6667, 0.1083], ["Ga", 0.8333, 0.1667, 0.1083], ["N", 0.1667, 0.6667, 0.1217], ["N", 0.3333, 1.0, 0.1217], ["N", 0.1667, 0.1667, 0.1217], ["N", 0.3333, 0.5, 0.1217], ["N", 0.5, 0.8333, 0.1217], ["N", 0.5, 0.3333, 0.1217], ["N", 0.6667, 0.6667, 0.1217], ["N", 0.8333, 1.0, 0.1217], ["N", 0.6667, 0.1667, 0.1217], ["N", 0.8333, 0.5, 0.1217], ["N", 0.0, 0.8333, 0.1217], ["N", 1.0, 0.3333, 0.1217], ["Ga", 0.1667, 0.6667, 0.1625], ["Ga", 0.3333, 1.0, 0.1625], ["Ga", 0.1667, 0.1667, 0.1625], ["Ga", 0.3333, 0.5, 0.1625], ["Ga", 0.5, 0.8333, 0.1625], ["Ga", 0.5, 0.3333, 0.1625], ["Ga", 0.6667, 0.6667, 0.1625], ["Ga", 0.8333, 1.0, 0.1625], ["Ga", 0.6667, 0.1667, 0.1625], ["Ga", 0.8333, 0.5, 0.1625], ["Ga", 0.0, 0.8333, 0.1625], ["Ga", 1.0, 0.3333, 0.1625], ["N", 0.0, 0.5, 0.1759], ["N", 0.1667, 0.8333, 0.1759], ["N", 0.0, 0.0, 0.1759], ["N", 0.1667, 0.3333, 0.1759], ["N", 0.3333, 0.6667, 0.1759], ["N", 0.3333, 0.1667, 0.1759], ["N", 0.5, 0.5, 0.1759], ["N", 0.6667, 0.8333, 0.1759], ["N", 0.5, 0.0, 0.1759], ["N", 0.6667, 0.3333, 0.1759], ["N", 0.8333, 0.6667, 0.1759], ["N", 0.8333, 0.1667, 0.1759], ["Ga", 0.0, 0.5, 0.2167], ["Ga", 0.1667, 0.8333, 0.2167], ["Ga", 0.0, 0.0, 0.2167], ["Ga", 0.1667, 0.3333, 0.2167], ["Ga", 0.3333, 0.6667, 0.2167], ["Ga", 0.3333, 0.1667, 0.2167], ["Ga", 0.5, 0.5, 0.2167], ["Ga", 0.6667, 0.8333, 0.2167], ["Ga", 0.5, 0.0, 0.2167], ["Ga", 0.6667, 0.3333, 0.2167], ["Ga", 0.8333, 0.6667, 0.2167], ["Ga", 0.8333, 0.1667, 0.2167], ["N", 0.1667, 0.6667, 0.23], ["N", 0.3333, 1.0, 0.23], ["N", 0.1667, 0.1667, 0.23], ["N", 0.3333, 0.5, 0.23], ["N", 0.5, 0.8333, 0.23], ["N", 0.5, 0.3333, 0.23], ["N", 0.6667, 0.6667, 0.23], ["N", 0.8333, 1.0, 0.23], ["N", 0.6667, 0.1667, 0.23], ["N", 0.8333, 0.5, 0.23], ["N", 0.0, 0.8333, 0.23], ["N", 1.0, 0.3333, 0.23], ["H", 0.3333, 1.0, 0.2513], ["H", 0.1667, 0.1667, 0.2513], ["H", 0.3333, 0.5, 0.2513], ["H", 0.5, 0.8333, 0.2513], ["H", 0.6667, 0.6667, 0.2513], ["H", 0.6667, 0.1667, 0.2513], ["H", 0.8333, 0.5, 0.2513], ["H", 0.0, 0.8333, 0.2513], ["H", 1.0, 0.3333, 0.2513], ["O", 0.7053, 0.6341, 0.9052], ["Nb", 0.9705, 0.3649, 0.6471], ["Nb", 0.285, 0.5305, 0.6533], ["Nb", 0.7473, 0.4962, 0.6513], ["O", 0.5496, 0.2128, 0.743], ["Nb", 0.175, 0.858, 0.7506], ["O", 0.9973, 0.8276, 0.9181], ["O", 0.8107, 0.8805, 0.74], ["O", 0.3047, 0.6994, 0.6778], ["O", 0.759, 0.6535, 0.6704], ["O", 0.4113, 0.0646, 0.8047], ["O", 0.9809, 0.1604, 0.7325], ["O", 0.6722, 0.2889, 0.9612], ["O", 0.1453, 0.3774, 0.6264], ["Nb", 0.6747, 0.4512, 0.8983], ["O", 0.3375, 0.8826, 0.8623], ["O", 0.54, 0.9953, 0.6238], ["O", 0.2441, 0.1768, 0.6759], ["O", 0.9783, 0.4941, 0.621], ["Nb", 0.5091, 0.8431, 0.9435], ["O", 0.6947, 0.4068, 0.8608], ["O", 0.8499, 0.6773, 0.9611], ["O", 0.1476, 0.8365, 0.9637], ["O", 0.8486, 0.9776, 0.9165], ["Hf", 0.5279, 0.0491, 0.7136], ["O", 0.4442, 0.4642, 0.9603], ["Nb", 0.9921, 0.1328, 0.9343], ["Nb", 0.3242, 0.6696, 0.7804], ["O", 0.1246, 0.3111, 0.8495], ["O", 0.1998, 0.7454, 0.7785], ["O", 0.8522, 0.5146, 0.9179], ["O", 0.3331, 0.1507, 0.9602], ["Nb", 0.1821, 0.0008, 0.6898], ["O", 0.5743, 0.9993, 0.9153], ["O", 0.5262, 0.7232, 0.7728], ["O", 0.636, 0.0492, 0.7763], ["Nb", 0.9238, 0.2612, 0.7108], ["Nb", 0.4005, 0.3277, 0.6531], ["O", 0.3752, 0.0791, 0.9116], ["N", 0.1185, 0.74, 0.719], ["O", 0.9784, 0.2872, 0.9135], ["Nb", 0.1714, 0.6063, 0.7103], ["O", 0.8395, 0.1793, 0.6234], ["Nb", 0.2784, 0.7303, 0.8899], ["Hf", 0.0329, 0.6747, 0.9356], ["O", 0.8618, 0.1851, 0.9609], ["N", 0.3652, 0.4605, 0.6752], ["Nb", 0.8499, 0.8293, 0.6483], ["O", 0.8526, 0.4298, 0.6685], ["Nb", 0.9784, 0.0197, 0.7614], ["O", 0.916, 0.3031, 0.8133], ["O", 0.4919, 0.3602, 0.912], ["O", 0.8767, 0.1944, 0.6727], ["Nb", 0.4546, 0.965, 0.8316], ["Nb", 0.6675, 0.8909, 0.759], ["Nb", 0.7634, 0.2972, 0.8387], ["O", 0.4388, 0.4716, 0.6243], ["Nb", 0.7212, 0.0144, 0.649], ["N", 0.494, 0.9876, 0.9632], ["Hf", 0.8136, 0.7921, 0.9327], ["O", 0.3641, 0.964, 0.7437], ["O", 0.5744, 0.9877, 0.675], ["O", 0.1401, 0.0086, 0.7274], ["O", 0.2901, 0.6261, 0.74], ["O", 0.5684, 0.3663, 0.6694], ["O", 0.3563, 0.699, 0.9622], ["O", 0.5712, 0.9114, 0.729], ["O", 0.4276, 0.7369, 0.9075], ["O", 0.8316, 0.9885, 0.7852], ["O", 0.7406, 0.1911, 0.7185], ["Hf", 0.3755, 0.8695, 0.6487], ["O", 0.985, 0.9579, 0.6233], ["O", 0.9864, 0.9881, 0.9615], ["O", 0.66, 0.8221, 0.9595], ["N", 0.6384, 0.1103, 0.8438], ["O", 0.8109, 0.9433, 0.6731], ["O", 0.4308, 0.8123, 0.8122], ["O", 0.0256, 0.8759, 0.6721], ["O", 0.2293, 0.8597, 0.6254], ["O", 0.093, 0.1873, 0.7865], ["O", 0.9232, 0.3693, 0.8653], ["O", 0.3481, 0.9841, 0.6848], ["O", 0.9895, 0.5048, 0.9621], ["Nb", 0.3194, 0.3443, 0.9324], ["Nb", 0.5305, 0.1251, 0.9325], ["N", 0.103, 0.4514, 0.6769], ["O", 0.2635, 0.4274, 0.906], ["O", 0.6846, 0.2692, 0.9099], ["O", 0.6727, 0.3822, 0.62], ["Nb", 0.0983, 0.4108, 0.8809], ["Hf", 0.1944, 0.9943, 0.9331], ["Hf", 0.8533, 0.3403, 0.9376], ["O", 0.1609, 0.3016, 0.9603], ["O", 0.3519, 0.1937, 0.6245], ["O", 0.2219, 0.5841, 0.8625], ["N", 0.2275, 0.5012, 0.7977], ["Nb", 0.0909, 0.3208, 0.8106], ["O", 0.0496, 0.9054, 0.7735], ["O", 0.8307, 0.6638, 0.623], ["O", 0.6877, 0.3179, 0.8019], ["Nb", 0.5677, 0.1677, 0.7786], ["O", 0.0113, 0.4417, 0.7269], ["O", 0.2188, 0.8214, 0.9153], ["N", 0.1579, 0.1524, 0.9186], ["N", 0.7019, 0.8601, 0.6269], ["O", 0.3624, 0.6962, 0.6259], ["O", 0.1075, 0.5698, 0.9073]]}, "structure_after_r2scan": {"lattice_angstrom": [[9.567, 5.524, 0.0], [-9.567, 5.524, 0.0], [0.0, 0.0, 47.943]], "sites_fractional": [["Ga", 0.0033, 0.5063, 0.5835], ["Ga", 0.1713, 0.8395, 0.587], ["Ga", 0.001, 0.0012, 0.5849], ["Ga", 0.1666, 0.339, 0.5862], ["Ga", 0.3363, 0.6711, 0.587], ["Ga", 0.3354, 0.1735, 0.5862], ["Ga", 0.5049, 0.5018, 0.5862], ["Ga", 0.6692, 0.838, 0.5866], ["Ga", 0.5017, 0.0033, 0.5859], ["Ga", 0.6722, 0.3404, 0.5848], ["Ga", 0.8361, 0.6711, 0.5846], ["Ga", 0.8353, 0.1712, 0.5846], ["N", 0.1722, 0.6728, 0.5725], ["N", 0.3369, 0.0069, 0.5727], ["N", 0.1669, 0.1715, 0.5728], ["N", 0.3372, 0.5043, 0.5733], ["N", 0.5016, 0.8357, 0.5727], ["N", 0.5036, 0.3366, 0.5718], ["N", 0.6674, 0.671, 0.5723], ["N", 0.8351, 0.0046, 0.5718], ["N", 0.6676, 0.1705, 0.5723], ["N", 0.8375, 0.5062, 0.5708], ["N", 0.0052, 0.8361, 0.5719], ["N", 0.001, 0.3368, 0.5714], ["Ga", 0.1683, 0.6683, 0.5315], ["Ga", 0.3339, 0.001, 0.5318], ["Ga", 0.1668, 0.1676, 0.5317], ["Ga", 0.3338, 0.5009, 0.532], ["Ga", 0.5002, 0.8333, 0.5318], ["Ga", 0.5002, 0.3335, 0.5314], ["Ga", 0.6665, 0.6674, 0.5315], ["Ga", 0.8333, 0.0001, 0.5313], ["Ga", 0.6664, 0.1669, 0.5314], ["Ga", 0.8336, 0.5009, 0.5307], ["Ga", 0.0013, 0.8334, 0.5313], ["Ga", 0.0004, 0.3334, 0.531], ["N", 0.0, 0.5, 0.5177], ["N", 0.1667, 0.8333, 0.5177], ["N", 0.0, 0.0, 0.5177], ["N", 0.1667, 0.3333, 0.5177], ["N", 0.3333, 0.6667, 0.5177], ["N", 0.3333, 0.1667, 0.5177], ["N", 0.5, 0.5, 0.5177], ["N", 0.6667, 0.8333, 0.5177], ["N", 0.5, 0.0, 0.5177], ["N", 0.6667, 0.3333, 0.5177], ["N", 0.8333, 0.6667, 0.5177], ["N", 0.8333, 0.1667, 0.5177], ["Ga", 0.0, 0.5, 0.4769], ["Ga", 0.1667, 0.8333, 0.4769], ["Ga", 0.0, 0.0, 0.4769], ["Ga", 0.1667, 0.3333, 0.4769], ["Ga", 0.3333, 0.6667, 0.4769], ["Ga", 0.3333, 0.1667, 0.4769], ["Ga", 0.5, 0.5, 0.4769], ["Ga", 0.6667, 0.8333, 0.4769], ["Ga", 0.5, 0.0, 0.4769], ["Ga", 0.6667, 0.3333, 0.4769], ["Ga", 0.8333, 0.6667, 0.4769], ["Ga", 0.8333, 0.1667, 0.4769], ["N", 0.1667, 0.6667, 0.4635], ["N", 0.3333, 1.0, 0.4635], ["N", 0.1667, 0.1667, 0.4635], ["N", 0.3333, 0.5, 0.4635], ["N", 0.5, 0.8333, 0.4635], ["N", 0.5, 0.3333, 0.4635], ["N", 0.6667, 0.6667, 0.4635], ["N", 0.8333, 1.0, 0.4635], ["N", 0.6667, 0.1667, 0.4635], ["N", 0.8333, 0.5, 0.4635], ["N", 0.0, 0.8333, 0.4635], ["N", 1.0, 0.3333, 0.4635], ["Ga", 0.1667, 0.6667, 0.4227], ["Ga", 0.3333, 1.0, 0.4227], ["Ga", 0.1667, 0.1667, 0.4227], ["Ga", 0.3333, 0.5, 0.4227], ["Ga", 0.5, 0.8333, 0.4227], ["Ga", 0.5, 0.3333, 0.4227], ["Ga", 0.6667, 0.6667, 0.4227], ["Ga", 0.8333, 1.0, 0.4227], ["Ga", 0.6667, 0.1667, 0.4227], ["Ga", 0.8333, 0.5, 0.4227], ["Ga", 0.0, 0.8333, 0.4227], ["Ga", 1.0, 0.3333, 0.4227], ["N", 0.0, 0.5, 0.4094], ["N", 0.1667, 0.8333, 0.4094], ["N", 0.0, 0.0, 0.4094], ["N", 0.1667, 0.3333, 0.4094], ["N", 0.3333, 0.6667, 0.4094], ["N", 0.3333, 0.1667, 0.4094], ["N", 0.5, 0.5, 0.4094], ["N", 0.6667, 0.8333, 0.4094], ["N", 0.5, 0.0, 0.4094], ["N", 0.6667, 0.3333, 0.4094], ["N", 0.8333, 0.6667, 0.4094], ["N", 0.8333, 0.1667, 0.4094], ["Ga", 0.0, 0.5, 0.3685], ["Ga", 0.1667, 0.8333, 0.3685], ["Ga", 0.0, 0.0, 0.3685], ["Ga", 0.1667, 0.3333, 0.3685], ["Ga", 0.3333, 0.6667, 0.3685], ["Ga", 0.3333, 0.1667, 0.3685], ["Ga", 0.5, 0.5, 0.3685], ["Ga", 0.6667, 0.8333, 0.3685], ["Ga", 0.5, 0.0, 0.3685], ["Ga", 0.6667, 0.3333, 0.3685], ["Ga", 0.8333, 0.6667, 0.3685], ["Ga", 0.8333, 0.1667, 0.3685], ["N", 0.1667, 0.6667, 0.3552], ["N", 0.3333, 1.0, 0.3552], ["N", 0.1667, 0.1667, 0.3552], ["N", 0.3333, 0.5, 0.3552], ["N", 0.5, 0.8333, 0.3552], ["N", 0.5, 0.3333, 0.3552], ["N", 0.6667, 0.6667, 0.3552], ["N", 0.8333, 1.0, 0.3552], ["N", 0.6667, 0.1667, 0.3552], ["N", 0.8333, 0.5, 0.3552], ["N", 0.0, 0.8333, 0.3552], ["N", 1.0, 0.3333, 0.3552], ["H", 0.3333, 1.0, 0.3339], ["H", 0.1667, 0.1667, 0.3339], ["H", 0.3333, 0.5, 0.3339], ["H", 0.5, 0.8333, 0.3339], ["H", 0.6667, 0.6667, 0.3339], ["H", 0.6667, 0.1667, 0.3339], ["H", 0.8333, 0.5, 0.3339], ["H", 0.0, 0.8333, 0.3339], ["H", 1.0, 0.3333, 0.3339], ["Ga", 0.9986, 0.4977, 0.0006], ["Ga", 0.1636, 0.8319, 0.0012], ["Ga", 0.9989, 0.9954, 0.0001], ["Ga", 0.1647, 0.3284, 0.9984], ["Ga", 0.332, 0.6654, 0.0001], ["Ga", 0.3309, 0.1621, 0.9986], ["Ga", 0.4917, 0.4923, 0.9975], ["Ga", 0.6648, 0.8284, 0.0], ["Ga", 0.4971, 0.9968, 0.0017], ["Ga", 0.6644, 0.3249, 0.9988], ["Ga", 0.8322, 0.663, 0.9992], ["Ga", 0.8328, 0.164, 0.9995], ["N", 0.1652, 0.6647, 0.0132], ["N", 0.3305, 0.9978, 0.0139], ["N", 0.1656, 0.1634, 0.0129], ["N", 0.3289, 0.4966, 0.0125], ["N", 0.5004, 0.8299, 0.0139], ["N", 0.4991, 0.3295, 0.0117], ["N", 0.6613, 0.6593, 0.0117], ["N", 0.8311, 0.9962, 0.0126], ["N", 0.6671, 0.1625, 0.0138], ["N", 0.8293, 0.4949, 0.0126], ["N", 0.9955, 0.8293, 0.0141], ["N", 0.0003, 0.3313, 0.0128], ["Ga", 0.1667, 0.6665, 0.0541], ["Ga", 0.3328, 0.0003, 0.0544], ["Ga", 0.1669, 0.1665, 0.0537], ["Ga", 0.3326, 0.4992, 0.0535], ["Ga", 0.5003, 0.833, 0.0544], ["Ga", 0.5, 0.3329, 0.0532], ["Ga", 0.6656, 0.6651, 0.0534], ["Ga", 0.833, 0.9997, 0.0538], ["Ga", 0.6672, 0.1666, 0.0542], ["Ga", 0.8323, 0.4992, 0.0537], ["Ga", 0.9991, 0.8329, 0.0544], ["Ga", 0.0006, 0.3331, 0.0538], ["N", 0.0, 0.5, 0.0675], ["N", 0.1667, 0.8333, 0.0675], ["N", 0.0, 0.0, 0.0675], ["N", 0.1667, 0.3333, 0.0675], ["N", 0.3333, 0.6667, 0.0675], ["N", 0.3333, 0.1667, 0.0675], ["N", 0.5, 0.5, 0.0675], ["N", 0.6667, 0.8333, 0.0675], ["N", 0.5, 0.0, 0.0675], ["N", 0.6667, 0.3333, 0.0675], ["N", 0.8333, 0.6667, 0.0675], ["N", 0.8333, 0.1667, 0.0675], ["Ga", 0.0, 0.5, 0.1083], ["Ga", 0.1667, 0.8333, 0.1083], ["Ga", 0.0, 0.0, 0.1083], ["Ga", 0.1667, 0.3333, 0.1083], ["Ga", 0.3333, 0.6667, 0.1083], ["Ga", 0.3333, 0.1667, 0.1083], ["Ga", 0.5, 0.5, 0.1083], ["Ga", 0.6667, 0.8333, 0.1083], ["Ga", 0.5, 0.0, 0.1083], ["Ga", 0.6667, 0.3333, 0.1083], ["Ga", 0.8333, 0.6667, 0.1083], ["Ga", 0.8333, 0.1667, 0.1083], ["N", 0.1667, 0.6667, 0.1217], ["N", 0.3333, 1.0, 0.1217], ["N", 0.1667, 0.1667, 0.1217], ["N", 0.3333, 0.5, 0.1217], ["N", 0.5, 0.8333, 0.1217], ["N", 0.5, 0.3333, 0.1217], ["N", 0.6667, 0.6667, 0.1217], ["N", 0.8333, 1.0, 0.1217], ["N", 0.6667, 0.1667, 0.1217], ["N", 0.8333, 0.5, 0.1217], ["N", 0.0, 0.8333, 0.1217], ["N", 1.0, 0.3333, 0.1217], ["Ga", 0.1667, 0.6667, 0.1625], ["Ga", 0.3333, 1.0, 0.1625], ["Ga", 0.1667, 0.1667, 0.1625], ["Ga", 0.3333, 0.5, 0.1625], ["Ga", 0.5, 0.8333, 0.1625], ["Ga", 0.5, 0.3333, 0.1625], ["Ga", 0.6667, 0.6667, 0.1625], ["Ga", 0.8333, 1.0, 0.1625], ["Ga", 0.6667, 0.1667, 0.1625], ["Ga", 0.8333, 0.5, 0.1625], ["Ga", 0.0, 0.8333, 0.1625], ["Ga", 1.0, 0.3333, 0.1625], ["N", 0.0, 0.5, 0.1759], ["N", 0.1667, 0.8333, 0.1759], ["N", 0.0, 0.0, 0.1759], ["N", 0.1667, 0.3333, 0.1759], ["N", 0.3333, 0.6667, 0.1759], ["N", 0.3333, 0.1667, 0.1759], ["N", 0.5, 0.5, 0.1759], ["N", 0.6667, 0.8333, 0.1759], ["N", 0.5, 0.0, 0.1759], ["N", 0.6667, 0.3333, 0.1759], ["N", 0.8333, 0.6667, 0.1759], ["N", 0.8333, 0.1667, 0.1759], ["Ga", 0.0, 0.5, 0.2167], ["Ga", 0.1667, 0.8333, 0.2167], ["Ga", 0.0, 0.0, 0.2167], ["Ga", 0.1667, 0.3333, 0.2167], ["Ga", 0.3333, 0.6667, 0.2167], ["Ga", 0.3333, 0.1667, 0.2167], ["Ga", 0.5, 0.5, 0.2167], ["Ga", 0.6667, 0.8333, 0.2167], ["Ga", 0.5, 0.0, 0.2167], ["Ga", 0.6667, 0.3333, 0.2167], ["Ga", 0.8333, 0.6667, 0.2167], ["Ga", 0.8333, 0.1667, 0.2167], ["N", 0.1667, 0.6667, 0.23], ["N", 0.3333, 1.0, 0.23], ["N", 0.1667, 0.1667, 0.23], ["N", 0.3333, 0.5, 0.23], ["N", 0.5, 0.8333, 0.23], ["N", 0.5, 0.3333, 0.23], ["N", 0.6667, 0.6667, 0.23], ["N", 0.8333, 1.0, 0.23], ["N", 0.6667, 0.1667, 0.23], ["N", 0.8333, 0.5, 0.23], ["N", 0.0, 0.8333, 0.23], ["N", 1.0, 0.3333, 0.23], ["H", 0.3333, 1.0, 0.2513], ["H", 0.1667, 0.1667, 0.2513], ["H", 0.3333, 0.5, 0.2513], ["H", 0.5, 0.8333, 0.2513], ["H", 0.6667, 0.6667, 0.2513], ["H", 0.6667, 0.1667, 0.2513], ["H", 0.8333, 0.5, 0.2513], ["H", 0.0, 0.8333, 0.2513], ["H", 1.0, 0.3333, 0.2513], ["O", 0.7019, 0.6284, 0.9041], ["Nb", 0.9013, 0.3619, 0.6492], ["Nb", 0.2245, 0.5109, 0.652], ["Nb", 0.7146, 0.5135, 0.6503], ["O", 0.5374, 0.1998, 0.7415], ["Nb", 0.1476, 0.8436, 0.752], ["O", 0.9921, 0.8226, 0.9179], ["O", 0.7877, 0.8709, 0.737], ["O", 0.2287, 0.6709, 0.6771], ["O", 0.7295, 0.675, 0.6687], ["O", 0.3932, 0.0571, 0.8039], ["O", 0.9784, 0.1486, 0.7271], ["O", 0.6703, 0.287, 0.9607], ["O", 0.1551, 0.3635, 0.6245], ["Nb", 0.6714, 0.4445, 0.8976], ["O", 0.334, 0.8773, 0.8608], ["O", 0.5113, 0.9899, 0.6247], ["O", 0.2383, 0.1908, 0.6776], ["O", 0.9994, 0.4985, 0.6218], ["Nb", 0.5046, 0.8416, 0.943], ["O", 0.6878, 0.399, 0.8603], ["O", 0.8425, 0.6736, 0.9609], ["O", 0.1441, 0.8304, 0.9632], ["O", 0.844, 0.9721, 0.9167], ["Hf", 0.4987, 0.0234, 0.7138], ["O", 0.444, 0.4627, 0.9599], ["Nb", 0.9891, 0.1287, 0.9339], ["Nb", 0.3092, 0.6589, 0.7784], ["O", 0.1159, 0.3038, 0.8482], ["O", 0.1896, 0.74, 0.7793], ["O", 0.8472, 0.51, 0.9179], ["O", 0.3267, 0.1494, 0.9598], ["Nb", 0.169, 0.0132, 0.6903], ["O", 0.5702, 0.9975, 0.915], ["O", 0.5104, 0.711, 0.7716], ["O", 0.5977, 0.0264, 0.7772], ["Nb", 0.8898, 0.235, 0.7093], ["Nb", 0.386, 0.3398, 0.6516], ["O", 0.3676, 0.073, 0.9116], ["N", 0.0719, 0.7117, 0.7232], ["O", 0.9749, 0.282, 0.9128], ["Nb", 0.1189, 0.5785, 0.7116], ["O", 0.8227, 0.1821, 0.6241], ["Nb", 0.2745, 0.7284, 0.8885], ["Hf", 0.0306, 0.669, 0.9346], ["O", 0.8597, 0.183, 0.9608], ["N", 0.3439, 0.4756, 0.6698], ["Nb", 0.8386, 0.8503, 0.6481], ["O", 0.848, 0.4865, 0.6689], ["Nb", 0.9618, 0.0145, 0.7572], ["O", 0.9075, 0.2928, 0.8121], ["O", 0.491, 0.353, 0.9123], ["O", 0.7715, 0.2034, 0.6737], ["Nb", 0.4449, 0.9571, 0.829], ["Nb", 0.6449, 0.8801, 0.7563], ["Nb", 0.7539, 0.2896, 0.8366], ["O", 0.5099, 0.4848, 0.6246], ["Nb", 0.6864, 0.0137, 0.6485], ["N", 0.4897, 0.9867, 0.9627], ["Hf", 0.807, 0.7842, 0.9318], ["O", 0.3344, 0.9529, 0.7418], ["O", 0.5335, 0.9493, 0.6755], ["O", 0.1234, 0.0053, 0.7282], ["O", 0.2493, 0.6012, 0.7387], ["O", 0.5475, 0.3697, 0.6699], ["O", 0.3536, 0.6962, 0.9619], ["O", 0.518, 0.8707, 0.7294], ["O", 0.4228, 0.7368, 0.907], ["O", 0.8131, 0.9993, 0.7796], ["O", 0.7149, 0.1272, 0.7243], ["Hf", 0.3399, 0.8528, 0.6496], ["O", 0.9744, 0.9657, 0.6223], ["O", 0.9908, 0.9882, 0.9613], ["O", 0.656, 0.8196, 0.9592], ["N", 0.6312, 0.1026, 0.8409], ["O", 0.8126, 0.9841, 0.671], ["O", 0.4143, 0.7987, 0.8114], ["O", 0.0074, 0.8936, 0.6733], ["O", 0.2059, 0.853, 0.6246], ["O", 0.0774, 0.1748, 0.7843], ["O", 0.9193, 0.3642, 0.8639], ["O", 0.319, 0.9732, 0.6843], ["O", 0.9884, 0.5014, 0.9615], ["Nb", 0.3161, 0.3416, 0.9325], ["Nb", 0.5259, 0.124, 0.9318], ["N", 0.0408, 0.3976, 0.6769], ["O", 0.2609, 0.4222, 0.9058], ["O", 0.6839, 0.2647, 0.9091], ["O", 0.7037, 0.3789, 0.6226], ["Nb", 0.0903, 0.4043, 0.8793], ["Hf", 0.1873, 0.99, 0.9332], ["Hf", 0.8503, 0.3353, 0.9372], ["O", 0.1589, 0.2994, 0.9597], ["O", 0.335, 0.1998, 0.6241], ["O", 0.2185, 0.5784, 0.862], ["N", 0.2131, 0.4891, 0.7956], ["Nb", 0.08, 0.3077, 0.8091], ["O", 0.0183, 0.8894, 0.7721], ["O", 0.8233, 0.6772, 0.6229], ["O", 0.6802, 0.3129, 0.8007], ["Nb", 0.5519, 0.1618, 0.7777], ["O", 0.9607, 0.4064, 0.7276], ["O", 0.2126, 0.8164, 0.9143], ["N", 0.1516, 0.1473, 0.9173], ["N", 0.687, 0.8675, 0.6262], ["O", 0.332, 0.6803, 0.627], ["O", 0.1013, 0.566, 0.906]]}, "definitions": "The barrier for holes is the channel's valence edge less the insulator's, and that for electrons is the insulator's conduction edge less the channel's. By our own rule, the glass's valence edge passes over one filled level for every 20 anions, which in oxides usually puts it 0.2 to 0.7 eV under the highest, and with nitrogen can put it further. Its conduction edge passes over up to as many empty levels that are spread over fewer than ten atoms.", "run_times": ["r²SCAN and HSE06 on the channel's crystal (4 atoms): 11 s on 16 vCPUs (Intel Xeon).", "melt, quench and vibrations of the glass with PET-MAD, 6 runs (99 atoms): 2,273 to 2,550 s each on 4 vCPUs (AMD EPYC).", "r²SCAN relaxation of the glass in the DFT code, 6 runs (99 atoms): 196 to 606 s each on 16 vCPUs (AMD EPYC, Intel Xeon).", "levels of the glass in the DFT code, once with HSE06 and twice with dielectric-dependent PBE0, 6 runs (99 atoms): 346 to 867 s each on 16 vCPUs (AMD EPYC, Intel Xeon).", "melt and quench of the insulator on the channel with PET-MAD, 10 runs (275 atoms): 604 to 2,128 s each on 16 vCPUs (AMD EPYC, Intel Xeon).", "r²SCAN relaxation of the stack in the DFT code, 10 runs (365 atoms): 422 to 1,528 s each on 16 vCPUs (AMD EPYC, Intel Xeon)."]}